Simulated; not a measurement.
{"formula": "Ge", "space_group": "Fd-3m", "property": "point defect", "of": {"defect": "interstitial O"}, "method": {"name": "r²SCAN supercell at one k-point, searched from several starting structures in PBEsol, corrected for its size, and set against HSE06's band edges, with the energies of the states that are stable or nearly so from a larger supercell of 128 atoms", "program": "VASP 6.6.1, with our DFT code for the band edges and the permittivity, and pydefect 0.10.1 for the correction", "known_error": "This sort of defect wasn't checked systematically, but donors' levels deeper than 0.1 eV were 0.4 eV from measured ones on average, and anion vacancies' 0.6 eV; formation energies were 0.5 eV off for Schottky and Frenkel pairs, nearly all in halides, and a like calculation of neutral oxygen vacancies was 0.8 eV off; those tests had no larger supercell. This method failed a later check on impurities in Ge, which was that check's only host with a gap under 1 eV. It missed 7 of 21 measured levels, and we allowed at most a fifth. With each missed one put at a band edge, it was off by 24% of the gap on average, and a guess of mid-gap by 23%. That leaves out 9 more, which it hadn't settled or hadn't been run for."}, "notes": ["Charges from 0 to −2 were calculated, in a supercell of 54 atoms whose images lie 12.0 Å apart. There, at one mean-value k-point, away from Γ, VASP relaxed nine defect structures with PBEsol, and then, with r²SCAN, the best at each charge that the defect held. A relaxation stops, often at its first step in the second functional, once it is predicted to gain under 4 meV more in the first or 8 meV in the second, and that gain is counted. One that runs out of steps may have up to 50 meV left. The size correction (after Kumagai and Oba) uses a static permittivity of 17.5. Across a direct gap of only 0.37 eV that permittivity may be too large, and so the correction too small.", "O₂ is taken as no richer than at 1000 K and 1 bar, and all else is at 0 K.", "Only the nearest neighbours are listed, so longer bonds may be left out."], "caution": "Some of these results are doubtful; see the notes after them.", "structure": {"origin_choice": 2, "cell": {"a": 5.673}, "sites": [["Ge", "8a", 0.125, 0.125, 0.125]], "relaxed_in": "r²SCAN", "starting_structure": "a measured one from the Crystallography Open Database"}, "values": {"host_band_gap_eV": 0.77, "stable_charges": [0], "further_charges_may_be_stable": true, "transition_levels": [], "formation_energy_with_fermi_level_at_valence_band_top_eV": {"0": 1.24}, "formation_energy_with_fermi_level_in_mid_gap_eV": 1.24, "growth_for_these_energies": {"favours_the_defect": "most", "chemical_potentials_from_elements_at_0_K_eV": {"O": -2.73}, "in_equilibrium_with": ["solid GeO₂ from the Materials Project"]}}, "ground_state": {"method": "r²SCAN", "program": "our DFT code", "energy_above_hull_meV_per_atom": 0, "magnetic_order": "none"}, "notes_on_the_results": {"notes": ["Aligned by the mean electrostatic potential, HSE06's valence-band top lies 0.12 eV below r²SCAN's, and its conduction-band bottom 0.24 eV above r²SCAN's, whose gap is 0.41 eV with the supercell's settings. Unless it is said below, a deep level stays put while those edges move, so its depth changes by that edge's shift.", "With r²SCAN, VASP also relaxed the states that are stable or nearly so in a larger supercell, of 128 atoms whose images lie 16.0 Å apart, and corrected them likewise. That changed their energies by +0.19 eV at 0. The results include those changes, while the structures and any other state's energy are the first cell's. Counting from the valence-band top, the first cell alone gave no level in the gap. A still larger cell might move the formation energy by up to as much again, either way.", "The defect is neutral at every Fermi level, with no level in the gap.", "At a charge of 0, it has 2 Ge at 1.80 Å.", "These energies put the crystal 1 meV per atom above its competing phases of other formulas, which is within the functional's error, so it is taken as level with them, which narrows the chemical potentials' range or fixes them. From its element at 0 K, whatever else that would form, it costs 2.73 eV less.", "No run was made at a positive charge, since the search stops where PBEsol shows no level of the defect's own for more holes, so such a state isn't ruled out.", "With the Fermi level at the valence-band top, the formation energy is 3.85 eV at a charge of −2. By these runs that charge is never stable, and in a larger cell the defect may not keep it.", "The remaining notes are on the crystal's structure and ground state.", "In r²SCAN, a gap as narrow as this crystal's is often half the real one, or less."]}, "run_times": {"this_property": ["Our DFT code, r²SCAN single point (2 atoms, 6×6×6 k-mesh): 4 s on 4 vCPUs (Intel Xeon).", "Our DFT code, HSE06 single point with band energies (2 atoms, 7×7×7 k-mesh, bands at 3 k-points): 10 s on 16 vCPUs (AMD EPYC).", "Our DFT code, r²SCAN single point with band energies (2 atoms, 7×7×7 k-mesh, bands at 4 k-points): 5 s on 4 vCPUs (Intel Xeon).", "Our DFT code, r²SCAN DFPT Γ-point phonons, permittivity and Born charges with their ground state (2 atoms, 9×9×9 k-mesh, 9×9×9 k-mesh for the density and further k-points of its own for the field's response): 20 s on 4 vCPUs (Intel Xeon).", "pydefect, finite-size charge corrections, 5 runs: 2 s each on 4 vCPUs, summing to 10 s.", "Its runs, timed or not, include those on the perfect crystal, and any on an element, but not those behind its hull of competing phases."]}}